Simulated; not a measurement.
{"formula": "MgZnSe2", "space_group": "P-4m2", "property": "a dopant's or impurity's charge states, levels and formation energy", "of": {"defect": "Bi on Se's site"}, "series": ["Guests on Se's site in MgZnSe2 (P-4m2)", "Bi on Se's site in different crystals"], "results": {"r²SCAN+rVV10": {"method": {"name": "r²SCAN+rVV10 supercell at one k-point, searched from several starting structures in PBEsol, corrected for its size, and set against HSE06's band edges, with the energies of the states that are stable or nearly so from a larger supercell of 96 atoms", "program": "VASP 6.6.1 for the supercells and the alignment of the band edges, and our DFT code for the host's permittivities, gap in HSE06 and competing phases, with our own scripts for the search, the relaxations and the size correction", "known_error": "As it's run here, 23 levels of single acceptors were 0.20 eV from measured ones on average, or 48% of their mean depth, and mostly too deep. It gave no value for 1 more, which may be the harder ones. The tests of the method as it's run here weren't blind: the calculation, and our rules for which values count, were refined after results on those cases had been seen, though nothing was fitted to them. With earlier builds and no larger supercell, a blind test missed our pass mark on 15 acceptors, whose depths were 0.20 eV from measured ones on average (75% of the mean depth), and mostly too large. Formation energies were checked only for 8 interstitial 3d metals in Si, and were 0.43 eV (16%) from measured ones on average, and mostly too low.", "formation_energies": "They are VASP's, all lowered by 0.05 eV, which is our DFT code's difference from it on single points at a charge of 0, each with its own elements. That is because VASP's PAW files here are lighter."}, "values": {"host_band_gap_in_HSE06_eV": 2.94, "stable_charges": [3, 1, 0, -1], "further_charges_may_be_stable": true, "transition_levels": [{"charges": "+3/+1", "above_valence_band_eV": 0.35, "below_conduction_band_eV": 2.59}, {"charges": "+1/0", "above_valence_band_eV": 1.0, "below_conduction_band_eV": 1.94}, {"charges": "0/-1", "above_valence_band_eV": 1.83, "below_conduction_band_eV": 1.11}], "formation_energy_with_fermi_level_at_valence_band_top_eV": {"+3": 0.2, "+2": 0.64, "+1": 0.91, "0": 1.91, "-1": 3.74}, "formation_energy_with_fermi_level_in_mid_gap_eV": 1.91, "growth_for_these_energies": {"favours_the_defect": "most", "chemical_potentials_from_elements_at_0_K_eV": {"Bi": 0.0, "Se": -1.66}, "in_equilibrium_with": ["the phases into which the crystal would decompose, in its place", "elemental Bi", "elemental Zn", "solid ZnSe from the Materials Project"]}, "unpaired_electrons": {"+3": 0, "+1": null, "0": 1, "-1": 0}, "capture_of_a_carrier": {"charge_before": -1, "captures": "hole", "zero_phonon_line_eV": 1.83, "relaxation_energy_eV": 0.44, "mean_phonon_energy_meV": 27, "huang_rhys_factor": 16.3, "classical_barrier_to_nonradiative_capture_eV": 1.09, "emission_peak_if_radiative_eV": 1.39, "emission_width_at_300_K_eV": 0.37}}, "bader_charges": {"method": "Bader's partition of r²SCAN+rVV10's density in our DFT code, on VASP's structures and spins, in units of e. They are usually much smaller than formal charges.", "by_the_cell's_charge": {"+3": {"guest": 0.49, "atom_that_it_replaces": -1.25, "nearest_neighbours": [{"element": "Mg", "count": 1, "mean_charge": 1.67, "in_the_perfect_crystal": 1.65}, {"element": "Zn", "count": 1, "mean_charge": 0.68, "in_the_perfect_crystal": 0.85}, {"element": "Se", "count": 2, "mean_charge": -1.03, "in_the_perfect_crystal": -1.25}]}, "+1": {"guest": -0.43, "atom_that_it_replaces": -1.25, "nearest_neighbours": [{"element": "Mg", "count": 2, "mean_charge": 1.62, "in_the_perfect_crystal": 1.65}, {"element": "Zn", "count": 2, "mean_charge": 0.72, "in_the_perfect_crystal": 0.85}]}, "0": {"guest": -0.85, "atom_that_it_replaces": -1.25, "nearest_neighbours": [{"element": "Mg", "count": 2, "mean_charge": 1.61, "in_the_perfect_crystal": 1.65}, {"element": "Zn", "count": 2, "mean_charge": 0.69, "in_the_perfect_crystal": 0.85}]}, "−1": {"guest": -1.27, "atom_that_it_replaces": -1.25, "nearest_neighbours": [{"element": "Mg", "count": 2, "mean_charge": 1.61, "in_the_perfect_crystal": 1.65}, {"element": "Zn", "count": 2, "mean_charge": 0.65, "in_the_perfect_crystal": 0.85}]}}}, "second_code": {"method": "Our DFT code repeated the stable states in r²SCAN+rVV10 as single points on VASP's structures and spins, with its own PAW files and its own energies of the elements. It then searched each for a lower electronic state, with the spin free and the atoms held. The structures, the band edges, any change in a larger supercell and any hydrogen-like estimate are taken from the first calculation, so those aren't checked.", "levels_above_valence_band": {"(+3/+1)": {"VASP_eV": 0.35, "dft_eV": 0.36, "difference_as_percent_of_the_gap": 0.2}, "(+1/0)": {"VASP_eV": 1.0, "dft_eV": 0.99, "difference_as_percent_of_the_gap": -0.2}, "(0/−1)": {"VASP_eV": 1.83, "dft_eV": 1.82, "difference_as_percent_of_the_gap": -0.3}}, "formation_energy_from_the_elements_in_mid_gap": {"VASP_eV": 3.62, "dft_eV": 3.57, "difference_as_percent": -1.4}, "search_by_charge": {"+3": "It found no state more than 0.05 eV lower.", "+1": "It found no state more than 0.05 eV lower.", "0": "It found no state more than 0.05 eV lower.", "−1": "It found no state more than 0.05 eV lower."}}, "g0w0": {"method": "Our DFT code ran G₀W₀ from r²SCAN, without spin–orbit coupling, on the host's own cell, with a k-mesh of 4×4×3, and on the defect's closed shells, with the supercell's 48 sites and one k-point. A closed shell's quasiparticle gives the level with the atoms held, and our own code corrects that for the cell's size, taking its charge as a point. VASP's energy of the relaxation that follows is added where an electron leaves, and subtracted where one arrives. A level that takes several electrons at once is the mean of its steps. These levels weren't converged in the cell's size or checked against measurements, and a d or f level can depend strongly on the functional from which G₀W₀ starts.", "host's_gap_eV": 3.52, "levels": {"(0/−1)": {"r²SCAN+rVV10's_level_as_percent_of_HSE06's_gap": 62, "G₀W₀'s_level_above_its_valence_band_eV": 2.15, "as_percent_of_its_gap": 61, "steps": [{"from_charge": -1, "to_charge": 0, "G₀W₀'s_level_with_the_atoms_held_eV": 1.8, "r²SCAN+rVV10's_relaxation_energy_eV": 0.44, "change_in_a_larger_supercell_eV": -0.09}]}}}}, "HSE06": {"method": {"name": "HSE06 supercell at one k-point, with the atoms relaxed from where r²SCAN+rVV10 left them after a search in PBEsol, and corrected for its size, with r²SCAN+rVV10's changes of energy in a larger supercell of 96 atoms", "program": "Our DFT code, after the semilocal runs in VASP 6.6.1, with our own scripts for the search, the relaxations and the size correction", "known_error": "As it's run here, 22 levels of single acceptors were 0.12 eV from measured ones on average, or 29% of their mean depth. It gave no value for 2 more, which may be the harder ones. The tests of the method as it's run here weren't blind: the calculation, and our rules for which values count, were refined after results on those cases had been seen, though nothing was fitted to them."}, "values": {"host_band_gap_eV": 2.94, "stable_charges": [3, 1, 0, -1], "further_charges_may_be_stable": true, "transition_levels": [{"charges": "+3/+1", "above_valence_band_eV": 0.43, "below_conduction_band_eV": 2.51}, {"charges": "+1/0", "above_valence_band_eV": 1.08, "below_conduction_band_eV": 1.87}, {"charges": "0/-1", "above_valence_band_eV": 1.79, "below_conduction_band_eV": 1.16}], "capture_of_a_carrier": {"charge_before": -1, "captures": "hole", "zero_phonon_line_eV": 1.79, "relaxation_energy_eV": 0.49, "mean_phonon_energy_meV": 28, "huang_rhys_factor": 17.2, "classical_barrier_to_nonradiative_capture_eV": 0.86, "emission_peak_if_radiative_eV": 1.3, "emission_width_at_300_K_eV": 0.39}}}, "DD-RSH-CAM": {"method": {"name": "DD-RSH-CAM supercell at one k-point, with the atoms relaxed from where r²SCAN+rVV10 left them after a search in PBEsol, and corrected for its size, with r²SCAN+rVV10's changes of energy in a larger supercell of 96 atoms", "program": "Our DFT code, after the semilocal runs in VASP 6.6.1, with our own scripts for the search, the relaxations and the size correction", "known_error": "As it's run here, 20 levels of single acceptors were 0.53 eV from measured ones on average, or 122% of their mean depth, and mostly too deep. We count that as a miss. It gave no value for 4 more, which may be the harder ones. The tests of the method as it's run here weren't blind: the calculation, and our rules for which values count, were refined after results on those cases had been seen, though nothing was fitted to them."}, "values": {"host_band_gap_eV": 3.75, "stable_charges": [3, 1, 0, -1], "further_charges_may_be_stable": true, "transition_levels": [{"charges": "+3/+1", "above_valence_band_eV": 0.83, "below_conduction_band_eV": 2.93}, {"charges": "+1/0", "above_valence_band_eV": 1.47, "below_conduction_band_eV": 2.29}, {"charges": "0/-1", "above_valence_band_eV": 2.2, "below_conduction_band_eV": 1.55}], "capture_of_a_carrier": {"charge_before": -1, "captures": "hole", "zero_phonon_line_eV": 2.2, "relaxation_energy_eV": 0.51, "mean_phonon_energy_meV": 29, "huang_rhys_factor": 17.6, "classical_barrier_to_nonradiative_capture_eV": 1.42, "emission_peak_if_radiative_eV": 1.7, "emission_width_at_300_K_eV": 0.4}}}}, "agreement": "The functionals r²SCAN+rVV10, HSE06 and DD-RSH-CAM agree that this defect can turn positive (a donor level) or negative (an acceptor level), and that it is stable at a charge of +3, +1, 0 and −1. A level counts here however deep it is, and needn't dope the crystal. Further charges may be stable in each. Of the levels that can be compared, (+3/+1) differs most: r²SCAN+rVV10, HSE06 and DD-RSH-CAM put it 12%, 15% and 22% of the way up their gaps, and differ by 10% of the gap. These results aren't independent: the hybrids start from r²SCAN+rVV10's structures and spins, or from each other's, and try no other charge, and r²SCAN+rVV10 takes HSE06's band edges. At a charge of +1 their spins differ, with a net moment of 2 μB in r²SCAN+rVV10, 0 μB in HSE06 and 0 μB in DD-RSH-CAM.", "formation_energy_from_the_elements_in_mid_gap": {"about": "The guest comes from its element at 0 K, and any atom that it replaces returns to its own, so no compound limits their chemical potentials. The Fermi level is in the middle of HSE06's gap, and each method has its own lowest charge there. The elements have r²SCAN's structures and magnetic orders in each method, but for weak moments and moves worth under 0.05 eV, and any change that r²SCAN found in a larger supercell is added in each. Unless it's noted otherwise, the r²SCAN and rev-vdW-DF2 values are VASP's, shifted by our DFT code's difference from it on single points in r²SCAN. The HSE06 value comes from the same code and supercells as its levels, with no dispersion forces. The rev-vdW-DF2 value comes from single points in VASP on r²SCAN's structures and spins, at each charge within 0.5 eV of the lowest in r²SCAN. HSE06's and rev-vdW-DF2's formation energies haven't been checked against measurements.", "r²SCAN+rVV10": {"program": "VASP, shifted towards our DFT code", "charge": 0, "energy_eV": 3.57}, "HSE06": {"program": "our DFT code", "charge": 0, "energy_eV": 3.68, "by_charge_with_fermi_level_at_valence_band_top_eV": {"+3": 1.74, "+1": 2.6, "0": 3.68, "−1": 5.46}}, "rev-vdW-DF2": {"program": "VASP, shifted towards our DFT code", "charge": 0, "energy_eV": 3.45}, "agreement": {"on_the_sign": "they agree", "spread_eV": 0.23, "spread_as_percent_of_the_mean_size": 6}}, "explaining_quantities": {"about": "These are for the first supercell, and the charges that came out stable, except those whose energy is only an estimate. Each functional relaxes from the last one's structure, and stops once it's predicted to gain under 8 meV more (16 in r²SCAN, after its first step), so distances may be a few hundredths of an Å off its own minimum, or still the last one's. One k-point can split bonds that should be equal, by as much as 6% for a soft centre in a narrow gap, and so a splitting of that size doesn't show a real distortion. A guest's move off its site may be false too. Orbitals are Kohn–Sham ones at the supercell's one k-point, which misses the band edges, and count from that functional's own valence-band top with no correction for the cell's charge, so they aren't transition levels. The nearest atoms needn't all be bonded.", "host_band_edges_on_r²SCAN+rVV10's_structure_with_the_mean_potentials_aligned": {"r²SCAN+rVV10": {"valence_band_top_eV": 0.0, "conduction_band_bottom_eV": 2.42}, "HSE06": {"valence_band_top_eV": -0.35, "conduction_band_bottom_eV": 2.6}}, "host_static_permittivity_in_r²SCAN_principal_values": [7.8, 8.1, 8.1], "r²SCAN+rVV10": {"moments_and_shares": "within VASP's atomic spheres", "nearest_atoms_of_the_replaced_atom_Å": {"Zn": [2.46, 2.47], "Mg": [2.55, 2.55]}, "by_charge": {"+3": {"nearest_atoms_Å": {"Zn": [2.75], "Se": [2.81, 2.86], "Mg": [3.46]}, "guest_off_its_site_Å": 1.14, "largest_move_of_a_host_atom_Å": 2.02, "the_cell's_moment_μB": 0, "highest_filled_orbital": {"eV": 0.58, "percent_on_the_guest": 50}, "lowest_empty_orbital": {"eV": 1.86, "percent_on_the_guest": 58}}, "+1": {"is_settled": false, "no_atom_moved_in_this_functional": true, "nearest_atoms_Å": {"Zn": [2.66, 2.72], "Mg": [3.0, 3.01]}, "guest_off_its_site_Å": 0.15, "largest_move_of_a_host_atom_Å": 0.39, "the_cell's_moment_μB": 2, "moment_on_the_guest_μB": 0.91, "highest_filled_orbital": {"eV": 0.35, "percent_on_the_guest": 43}, "lowest_empty_orbital": {"eV": 0.98, "percent_on_the_guest": 59}}, "0": {"no_atom_moved_in_this_functional": true, "nearest_atoms_Å": {"Zn": [2.61, 2.62], "Mg": [2.84, 2.85]}, "guest_off_its_site_Å": 0.08, "largest_move_of_a_host_atom_Å": 0.31, "the_cell's_moment_μB": 1, "moment_on_the_guest_μB": 0.48, "highest_filled_orbital": {"eV": 0.6, "percent_on_the_guest": 48}, "lowest_empty_orbital": {"eV": 1.59, "percent_on_the_guest": 66}}, "-1": {"no_atom_moved_in_this_functional": true, "nearest_atoms_Å": {"Zn": [2.58, 2.58], "Mg": [2.69, 2.69]}, "guest_off_its_site_Å": 0.12, "largest_move_of_a_host_atom_Å": 0.22, "the_cell's_moment_μB": 0, "highest_filled_orbital": {"eV": 1.28, "percent_on_the_guest": 63}, "lowest_empty_orbital": {"eV": 3.49, "percent_on_the_guest": 2}}}}, "HSE06": {"moments_and_shares": "Hirshfeld's and Voronoi's, in our DFT code", "nearest_atoms_of_the_replaced_atom_Å": {"Zn": [2.47, 2.47], "Mg": [2.54, 2.54]}, "by_charge": {"+3": {"nearest_atoms_Å": {"Se": [2.76, 2.8], "Zn": [2.79], "Mg": [3.4]}, "guest_off_its_site_Å": 1.19, "largest_move_of_a_host_atom_Å": 2.02, "the_cell's_moment_μB": 0, "highest_filled_orbital": {"eV": 0.73, "percent_on_the_guest": 41}, "lowest_empty_orbital": {"eV": 2.6, "percent_on_the_guest": 42}}, "+1": {"nearest_atoms_Å": {"Zn": [2.68, 2.7], "Mg": [2.89, 3.13], "Se": [3.01]}, "guest_off_its_site_Å": 0.49, "largest_move_of_a_host_atom_Å": 0.67, "the_cell's_moment_μB": 0, "highest_filled_orbital": {"eV": 0.43, "percent_on_the_guest": 36}, "lowest_empty_orbital": {"eV": 2.14, "percent_on_the_guest": 42}}, "0": {"no_atom_moved_in_this_functional": true, "nearest_atoms_Å": {"Zn": [2.62, 2.62], "Mg": [2.84, 2.84]}, "guest_off_its_site_Å": 0.08, "largest_move_of_a_host_atom_Å": 0.31, "the_cell's_moment_μB": 1, "moment_on_the_guest_μB": 0.59, "highest_filled_orbital": {"eV": 0.68, "percent_on_the_guest": 37}, "lowest_empty_orbital": {"eV": 2.1, "percent_on_the_guest": 48}}, "-1": {"nearest_atoms_Å": {"Zn": [2.56, 2.57], "Mg": [2.68, 2.68]}, "guest_off_its_site_Å": 0.1, "largest_move_of_a_host_atom_Å": 0.2, "the_cell's_moment_μB": 0, "highest_filled_orbital": {"eV": 1.31, "percent_on_the_guest": 44}, "lowest_empty_orbital": {"eV": 4.08, "percent_on_the_guest": 1}}}}, "DD-RSH-CAM": {"moments_and_shares": "Hirshfeld's and Voronoi's, in our DFT code", "nearest_atoms_of_the_replaced_atom_Å": {"Zn": [2.48, 2.48], "Mg": [2.54, 2.54]}, "by_charge": {"+3": {"nearest_atoms_Å": {"Se": [2.75, 2.79], "Zn": [2.83], "Mg": [3.39]}, "guest_off_its_site_Å": 1.21, "largest_move_of_a_host_atom_Å": 2.02, "the_cell's_moment_μB": 0, "highest_filled_orbital": {"eV": 0.89, "percent_on_the_guest": 44}, "lowest_empty_orbital": {"eV": 3.27, "percent_on_the_guest": 42}}, "+1": {"nearest_atoms_Å": {"Zn": [2.7, 2.72], "Mg": [2.89, 3.15], "Se": [2.98]}, "guest_off_its_site_Å": 0.51, "largest_move_of_a_host_atom_Å": 0.68, "the_cell's_moment_μB": 0, "highest_filled_orbital": {"eV": 0.58, "percent_on_the_guest": 39}, "lowest_empty_orbital": {"eV": 2.85, "percent_on_the_guest": 42}}, "0": {"nearest_atoms_Å": {"Zn": [2.64, 2.64], "Mg": [2.84, 2.85]}, "guest_off_its_site_Å": 0.11, "largest_move_of_a_host_atom_Å": 0.31, "the_cell's_moment_μB": 1, "moment_on_the_guest_μB": 0.6, "highest_filled_orbital": {"eV": 0.86, "percent_on_the_guest": 40}, "lowest_empty_orbital": {"eV": 2.79, "percent_on_the_guest": 49}}, "-1": {"nearest_atoms_Å": {"Zn": [2.57, 2.58], "Mg": [2.68, 2.68]}, "guest_off_its_site_Å": 0.09, "largest_move_of_a_host_atom_Å": 0.2, "the_cell's_moment_μB": 0, "highest_filled_orbital": {"eV": 1.46, "percent_on_the_guest": 45}, "lowest_empty_orbital": {"eV": 4.89, "percent_on_the_guest": 1}}}}}, "structure": {"host": {"relaxed_in": "r²SCAN+rVV10", "relaxed_by": "our DFT code", "cell": {"a": 4.081, "c": 5.816}, "sites": [["Mg", "1a", 0, 0, 0], ["Zn", "1c", 0.5, 0.5, 0.5], ["Se", "2g", 0, 0.5, 0.2628]], "starting_structure": "an ordered model of a disordered alloy, made by putting other elements into a structure from the Materials Project or the Crystallography Open Database and relaxing it with the learned potential PET-OMat"}, "defect_in_r²SCAN+rVV10": {"supercell_vectors_Å": [[-4.081, -8.161, -5.816], [4.081, -8.161, 5.816], [-8.161, 4.081, 5.816]], "the_16_nearest_atoms_from_the_guest_by_charge_Å": {"+3": [["Zn", 1.9, -0.66, 1.88], ["Se", 1.7, 0.79, -2.1], ["Se", -0.28, 2.81, 0.45], ["Mg", -0.16, 2.54, -2.34], ["Mg", -0.38, -3.37, -1.44], ["Se", -2.36, 1.29, -2.56], ["Zn", -2.83, -0.99, 2.27], ["Se", 1.87, 1.25, 3.4], ["Zn", 1.77, 3.16, 1.89], ["Se", 3.99, -0.98, 0.68], ["Mg", 3.95, 1.04, -0.84], ["Se", -2.25, 1.05, 3.35], ["Se", 1.88, -3.06, -2.42], ["Zn", 1.78, -1.05, -3.8], ["Zn", -2.36, 3.07, 1.94], ["Se", -4.39, -0.96, 0.5]], "+1, not settled": [["Zn", 2.3, -0.03, 1.33], ["Zn", -2.4, -0.02, 1.27], ["Mg", -0.07, -2.32, -1.91], ["Mg", -0.06, 2.3, -1.93], ["Se", -2.1, 2.01, 2.61], ["Se", -2.08, -2.06, 2.61], ["Se", 2.06, 2.04, 2.68], ["Se", 2.07, -2.09, 2.68], ["Se", -0.07, 4.02, -0.1], ["Se", -0.01, -4.07, -0.1], ["Se", 4.21, -0.01, -0.14], ["Se", -4.3, -0.03, -0.2], ["Se", 2.05, -2.04, -3.21], ["Se", 2.06, 2.02, -3.22], ["Se", -2.15, 2.02, -3.24], ["Se", -2.16, -2.07, -3.24]], "0": [["Zn", -2.2, 0.03, 1.41], ["Zn", 2.19, 0.01, 1.44], ["Mg", -0.04, -2.11, -1.9], ["Mg", -0.03, 2.11, -1.91], ["Se", -0.04, 3.94, -0.1], ["Se", -0.01, -3.95, -0.1], ["Se", -2.09, -2.06, 2.75], ["Se", 2.09, 2.09, 2.77], ["Se", 2.1, -2.08, 2.77], ["Se", -2.12, 2.09, 2.77], ["Se", -4.16, -0.02, -0.08], ["Se", 4.16, 0.03, -0.02], ["Se", 2.09, -2.06, -3.21], ["Se", 2.11, 2.05, -3.21], ["Se", -2.14, 2.05, -3.24], ["Se", -2.16, -2.08, -3.23]], "-1": [["Zn", 2.07, 0.0, 1.54], ["Zn", -2.09, 0.0, 1.52], ["Mg", -0.03, -2.21, -1.53], ["Mg", -0.01, 2.21, -1.54], ["Se", -0.05, 4.13, 0.12], ["Se", -0.01, -4.14, 0.13], ["Se", -4.14, -0.03, 0.12], ["Se", 2.08, 2.07, 2.93], ["Se", 4.15, 0.01, 0.17], ["Se", 2.09, -2.06, 2.94], ["Se", -2.09, -2.07, 2.94], ["Se", -2.12, 2.07, 2.94], ["Se", 2.04, -2.09, -2.99], ["Se", -2.09, 2.07, -2.99], ["Se", 2.07, 2.07, -3.01], ["Se", -2.1, -2.09, -2.99]]}}}, "notes": {"on all the methods": ["Charges from +3 to −1 were calculated, in a supercell of 48 atoms whose images lie 10.8 Å apart. There, at one mean-value k-point, away from Γ, VASP relaxed 88 defect structures with PBEsol, and then, with r²SCAN+rVV10, the best at each charge that the defect held. A relaxation stops, often at its first step in the second functional, once it is predicted to gain under 4 meV more in the first or 8 meV in the second (16 after its first step), and that gain is counted. One that runs out of steps may have up to 50 meV left. The size correction (after Kumagai and Oba) uses a static permittivity of 7.8 to 8.1 by axis. Of the structures in PBEsol, 36 began from random distortions, at charges of +3, +2, +1, 0 and −1. Where PBEsol left other forms near the best there, the lowest few were relaxed in r²SCAN+rVV10 too. Last, eight in PBEsol began from the best structure of a nearby charge. That stage, with its finds carried to nearby charges, lowered the first supercell's own state by 0.29 eV at +3 and 0.25 eV at +2. Since the first supercell's size can decide between close structures, two more of them, at a charge of +3, were relaxed in r²SCAN+rVV10 in a larger one too. No clearly lower state came of that.", "Only the nearest neighbours are listed, so longer bonds may be left out.", "Every value leaves out spin–orbit coupling, which in r²SCAN+rVV10 narrows the host's gap by 0.12 eV (5%).", "The host was relaxed with its symmetry kept. On a coarser k-mesh that both codes took, VASP's gap with the supercell's PAW files differs from our DFT code's in HSE06 by −0.015 eV (−0.5%), and in DD-RSH-CAM by −0.023 eV (−0.6%).", "DD-RSH-CAM's share of exact exchange comes from the electronic permittivity in r²SCAN, and wasn't made self-consistent. Fitted to the screening in the random-phase approximation on r²SCAN's bands, its inverse range is 1.19 Å⁻¹.", "The search can still miss a lower structure. In 91 settled defects of a random sample, twelve further random starting structures at each charge that they held lowered the least energy at some Fermi level by over 0.1 eV in 11, in r²SCAN's first supercell. The median of those falls was 0.4 eV (17% of the gap), and the largest 1.9 eV. Counting unstable charges too, 27 of 424 states fell by over 0.1 eV. This record's values include no such further random structures.", "At a charge of +3 and +2, the stage with random starts replaced the search's earlier state, for a gain of under 0.5 eV. That earlier state may not have gone on to any larger supercell or hybrid, where it could be the lower. ", "To scale any error here, 0.1 eV is 3.4% of this crystal's gap in HSE06. The tests and other runs of ours that the methods' notes cite mostly used earlier builds of the programs."], "on r²SCAN+rVV10": ["Aligned by the mean electrostatic potential, HSE06's valence-band top lies 0.35 eV below r²SCAN+rVV10's, and its conduction-band bottom 0.18 eV above r²SCAN+rVV10's, whose gap is 2.42 eV with the supercell's settings. Unless it is said below, a deep level stays put while those edges move, so its depth changes by that edge's shift.", "With r²SCAN+rVV10, VASP also relaxed the states that are stable or nearly so in a larger supercell, of 96 atoms whose images lie 14.2 Å apart, and corrected them likewise. That changed their energies by +0.36 eV at +3, +0.28 eV at +2, −0.03 eV at +1, +0.05 eV at 0 and −0.04 eV at −1. The results include those changes, while the structures and the relaxation that follows a capture are the first cell's. Any other charge takes the change of the nearest one that was repeated. Counting from the valence-band top, the first cell alone gave (+3/+2) at 0.50 eV; (+2/+1) at 0.58 eV; (+1/0) at 0.92 eV; (0/−1) at 1.92 eV. A still larger cell might move (+3/+1) by up to as much again, either way.", "The level (+3/+1) takes more than one electron at once, but there the charge +2 lies 0.08 eV higher, so near that a negative U isn't shown.", "At a charge of −1, it has 2 Zn at 2.58 Å and 2 Mg at 2.69 Å, where Se had 2 Zn at 2.46 Å and 2 Mg at 2.55 Å. At a charge of 0, with one unpaired electron and 70% of the atoms' spin on one Bi, it has 2 Zn at 2.62 Å and 2 Mg at 2.84 Å, where Se had 2 Zn at 2.46 Å and 2 Mg at 2.55 Å. At a charge of +1, with two unpaired electrons and 68% of the atoms' spin on one Bi, it has 2 Zn at 2.66 to 2.72 Å and 2 Mg at 3.00 Å, where Se had 2 Zn at 2.46 Å and 2 Mg at 2.55 Å. At a charge of +3, it has 1 Zn at 2.75 Å, 2 Se at 2.81 to 2.86 Å and 1 Mg at 3.46 Å, where Se had 2 Zn at 2.46 Å and 2 Mg at 2.55 Å (of which 1 Mg is now 3.68 Å away and 1 Zn is now 3.76 Å away), and lies 1.1 Å off the site, and one Mg atom has moved 2.0 Å away from the defect's site.", "These energies put the crystal 29 meV per atom above its competing phases of other formulas, which is within the functional's error, so it is taken as level with them, which narrows the chemical potentials' range or fixes them.", "At a charge of −1 the defect can capture a hole from the valence-band top, which frees 1.83 eV. The atoms then move, by 4.8 amu^½ Å in mass-weighted distance, and give 0.44 eV to phonons, so the emission peaks at 1.39 eV. Of that relaxation, 0.12 eV is the correction for the cell's size, mostly for the ions' polarisation beyond it. The motion and its forces are only those within the cell. By the forces that set off that motion, the phonons' mean energy is 27 meV, and so the Huang–Rhys factor is 16. That makes the band 0.26 eV wide at half its height in the cold, and 0.37 eV at 300 K. The two states' parabolas cross 1.1 eV up, which is the classical barrier to capture without light. Any error in HSE06's gap passes into these energies. Stiff modes rule the phonons' mean energy, so the Huang–Rhys factor is a lower bound. In our tests of an earlier version of this method in GaN, emission peaks were 0.15 to 0.9 eV too low, or 4 to 26% of its gap.", "The spin isn't settled, since in the first supercell, with no unpaired electrons the charge of +1 lies only about 0.01 eV higher than with two. Spin–orbit coupling is left out, and could move a level in the 6p shell of Bi by half an eV or more, though hardly one in its 6s shell. The search stops at a charge of +3, though the defect may have more electrons to lose. So a level may be missing, and the formation energy too high where the Fermi level is low. Runs beyond it were made, but some didn't settle or moved atoms too far out for this cell.", "The size correction reaches 1.7 eV in the first supercell, so the energy at a charge of +3 is less sure. HSE06 often makes so wide a gap too narrow, by a few tenths of an eV or, in the widest, by over 2 eV, so levels may lie further from one edge or both than is given, and one just inside the true gap may be missed. The edges' error also passes into the formation energies of charged states, and of those with a shallow or localised carrier.", "The chemical potentials rest on energies at 0 K in r²SCAN+rVV10, by our DFT code, of the elements, the host and any competing phases, each relaxed within its symmetry and searched for lower magnetic states in small cells. Those phases were picked from lists of known and predicted crystals by earlier calculations and learned potentials' estimates, so one may have been missed. Unmeasured cells that seem to be only the host with a little of the guest weren't counted."], "on HSE06": ["Our DFT code then relaxed the perfect cell and seven of the defect's structures in HSE06, on the same lattice but without dispersion forces. The perfect cell's atoms moved by up to 0.01 Å, which gained 0.00 eV, and the defect's structures were given the same moves beforehand. The valence-band top and the gap of 2.94 eV are HSE06's by our DFT code for the crystal's own cell, whose atoms were relaxed likewise, but on a k-mesh and with its symmetry kept. That hardly changed the gap.", "At each structure's end our DFT code searched for a lower electronic state, with the net spin free. The atoms were held in that search, so it can miss a state that is lower only once they have moved. For the states that count it found none more than 0.03 eV lower.", "With r²SCAN+rVV10, VASP also relaxed the states that are stable or nearly so in a larger supercell, of 96 atoms whose images lie 14.2 Å apart, and corrected them likewise. That changed their energies by +0.36 eV at +3, +0.28 eV at +2, −0.03 eV at +1, +0.05 eV at 0 and −0.04 eV at −1. HSE06 wasn't run in that cell, and its energies at those charges are given the same changes. A still larger cell might move a level by up to as much again, either way. Any other charge takes the change of the nearest one that was repeated.", "As the Fermi level rises through the gap, the defect's charge goes from +3 to +1, then 0, then −1. (+3/+1) lies 0.43 eV above the valence-band top and 2.51 eV below the conduction-band bottom. It takes more than one electron at once (negative U), and there the charge +2 lies 0.12 eV higher. (+1/0) lies 1.08 eV above the valence-band top and 1.87 eV below the conduction-band bottom. (0/−1) lies 1.79 eV above the valence-band top and 1.16 eV below the conduction-band bottom.", "Counting from the valence-band top, the study from r²SCAN+rVV10's energies, in the same gap, has (+3/+1) at 0.35 eV; (+1/0) at 1.00 eV; (0/−1) at 1.83 eV.", "At a charge of −1, it has 2 Zn at 2.57 Å and 2 Mg at 2.68 Å, where Se had 2 Zn at 2.47 Å and 2 Mg at 2.55 Å. At a charge of 0, with one unpaired electron and 59% of the atoms' spin on one Bi, it has 2 Zn at 2.62 Å and 2 Mg at 2.84 Å, where Se had 2 Zn at 2.47 Å and 2 Mg at 2.55 Å. At a charge of +1, it has 2 Zn at 2.69 Å, 2 Mg at 2.89 to 3.13 Å and 1 Se at 3.01 Å, where Se had 2 Zn at 2.47 Å and 2 Mg at 2.55 Å, and lies 0.5 Å off the site. At a charge of +3, it has 2 Se at 2.76 to 2.80 Å and 1 Zn at 2.79 Å, where Se had 2 Zn at 2.47 Å and 2 Mg at 2.55 Å (of which 2 Mg are now 3.40 to 3.73 Å away and 1 Zn is now 3.80 Å away), and lies 1.2 Å off the site, and one Mg atom has moved 2.0 Å away from the defect's site.", "The defect's own relaxation in HSE06 gained 0.03 eV at +3, 0.03 eV at +2, 0.01 eV at +1, 0.00 eV at 0 and 0.00 eV at −1.", "At a charge of −1 the defect can capture a hole from the valence-band top, which frees 1.79 eV. The atoms then move, by 4.7 amu^½ Å in mass-weighted distance, and give 0.49 eV to phonons, so the emission peaks at 1.30 eV. Of that relaxation, 0.13 eV is the correction for the cell's size, mostly for the ions' polarisation beyond it. The motion and its forces are only those within the cell. By the forces that set off that motion, the phonons' mean energy is 28 meV, and so the Huang–Rhys factor is 17. That makes the band 0.28 eV wide at half its height in the cold, and 0.39 eV at 300 K. The two states' parabolas cross 0.86 eV up, which is the classical barrier to capture without light. Any error in HSE06's gap passes into these energies. Stiff modes rule the phonons' mean energy, so the Huang–Rhys factor is a lower bound. This hybrid's light, as it's calculated here, wasn't checked against measurement.", "Spin–orbit coupling is left out, and could move a level in the 6p shell of Bi by half an eV or more, though hardly one in its 6s shell. The search stops at a charge of +3, though the defect may have more electrons to lose. So a level may be missing where the Fermi level is low. Runs beyond it were made, but some didn't settle or moved atoms too far out for this cell.", "HSE06 often makes so wide a gap too narrow, by a few tenths of an eV or, in the widest, by over 2 eV, so levels may lie further from one edge or both than is given, and one just inside the true gap may be missed."], "on DD-RSH-CAM": ["Our DFT code then relaxed the perfect cell and seven of the defect's structures in DD-RSH-CAM, on the same lattice but without dispersion forces. The perfect cell's atoms moved by up to 0.02 Å, which gained 0.04 eV, and the defect's structures were given the same moves beforehand. The valence-band top and the gap of 3.75 eV are DD-RSH-CAM's by our DFT code for the crystal's own cell, whose atoms were relaxed likewise, but on a k-mesh and with its symmetry kept. That widened the gap by 0.01 eV. DD-RSH-CAM's share of exact exchange falls from 100% at short range to 19% at long range, which is the inverse of the crystal's electronic permittivity, and is half way between at 0.4 Å.", "At each structure's end our DFT code searched for a lower electronic state, with the net spin free. The atoms were held in that search, so it can miss a state that is lower only once they have moved. For the states that count it found none more than 0.03 eV lower.", "With r²SCAN+rVV10, VASP also relaxed the states that are stable or nearly so in a larger supercell, of 96 atoms whose images lie 14.2 Å apart, and corrected them likewise. That changed their energies by +0.36 eV at +3, +0.28 eV at +2, −0.03 eV at +1, +0.05 eV at 0 and −0.04 eV at −1. DD-RSH-CAM wasn't run in that cell, and its energies at those charges are given the same changes. A still larger cell might move a level by up to as much again, either way. Any other charge takes the change of the nearest one that was repeated.", "As the Fermi level rises through the gap, the defect's charge goes from +3 to +1, then 0, then −1. (+3/+1) lies 0.83 eV above the valence-band top and 2.93 eV below the conduction-band bottom. It takes more than one electron at once (negative U), and there the charge +2 lies 0.12 eV higher. (+1/0) lies 1.47 eV above the valence-band top and 2.29 eV below the conduction-band bottom. (0/−1) lies 2.20 eV above the valence-band top and 1.55 eV below the conduction-band bottom.", "Counting from the valence-band top, the study from r²SCAN+rVV10's energies, in HSE06's gap of 2.9 eV, has (+3/+1) at 0.35 eV; (+1/0) at 1.00 eV; (0/−1) at 1.83 eV. That puts (+3/+1) 2.59 eV, (+1/0) 1.94 eV and (0/−1) 1.11 eV below HSE06's conduction-band bottom.", "At a charge of −1, it has 2 Zn at 2.58 Å and 2 Mg at 2.68 Å, where Se had 2 Zn at 2.47 Å and 2 Mg at 2.54 Å. At a charge of 0, with one unpaired electron and 60% of the atoms' spin on one Bi, it has 2 Zn at 2.64 Å and 2 Mg at 2.84 Å, where Se had 2 Zn at 2.47 Å and 2 Mg at 2.54 Å. At a charge of +1, it has 2 Zn at 2.71 Å, 2 Mg at 2.89 to 3.15 Å and 1 Se at 2.98 Å, where Se had 2 Zn at 2.47 Å and 2 Mg at 2.54 Å, and lies 0.5 Å off the site. At a charge of +3, it has 2 Se at 2.75 to 2.79 Å and 1 Zn at 2.83 Å, where Se had 2 Zn at 2.47 Å and 2 Mg at 2.54 Å (of which 2 Mg are now 3.39 to 3.72 Å away and 1 Zn is now 3.80 Å away), and lies 1.2 Å off the site, and one Mg atom has moved 2.0 Å away from the defect's site.", "The defect's own relaxation in DD-RSH-CAM gained 0.05 eV at +3, 0.04 eV at +2, 0.01 eV at +1, 0.01 eV at 0 and 0.00 eV at −1.", "At a charge of −1 the defect can capture a hole from the valence-band top, which frees 2.20 eV. The atoms then move, by 4.8 amu^½ Å in mass-weighted distance, and give 0.51 eV to phonons, so the emission peaks at 1.70 eV. Of that relaxation, 0.13 eV is the correction for the cell's size, mostly for the ions' polarisation beyond it. The motion and its forces are only those within the cell. By the forces that set off that motion, the phonons' mean energy is 29 meV, and so the Huang–Rhys factor is 18. That makes the band 0.28 eV wide at half its height in the cold, and 0.40 eV at 300 K. The two states' parabolas cross 1.4 eV up, which is the classical barrier to capture without light. Any error in DD-RSH-CAM's gap passes into these energies. Stiff modes rule the phonons' mean energy, so the Huang–Rhys factor is a lower bound. This hybrid's light, as it's calculated here, wasn't checked against measurement.", "Spin–orbit coupling is left out, and could move a level in the 6p shell of Bi by half an eV or more, though hardly one in its 6s shell. The search stops at a charge of +3, though the defect may have more electrons to lose. So a level may be missing where the Fermi level is low. Runs beyond it were made, but some didn't settle or moved atoms too far out for this cell."]}, "run_times": ["HSE06 single point, with a search for lower states, in our DFT code, 2 runs (48 atoms): 129 to 451 s each on 8 vCPUs (AMD EPYC, Intel Xeon).", "HSE06 relaxation, with a search for lower states, in our DFT code, 8 runs (48 atoms): 86 to 1,314 s each on 8 vCPUs (AMD EPYC, Intel Xeon).", "HSE06 band edges of the host in our DFT code (4 atoms): 5 s on 16 vCPUs (AMD EPYC).", "HSE06 relaxation of the host's own cell in our DFT code (4 atoms): 27 s on 8 vCPUs (Intel Xeon).", "HSE06 band edges of the host in our DFT code (4 atoms): 19 s on 8 vCPUs (Intel Xeon).", "DD-RSH-CAM single point, with a search for lower states, in our DFT code, 2 runs (48 atoms): 221 to 244 s each on 8 vCPUs (AMD EPYC).", "DD-RSH-CAM relaxation, with a search for lower states, in our DFT code, 8 runs (48 atoms): 173 to 1,280 s each on 8 vCPUs (AMD EPYC, Intel Xeon).", "DD-RSH-CAM band edges of the host in our DFT code (4 atoms): 6 s on 16 vCPUs (AMD EPYC).", "DD-RSH-CAM relaxation of the host's own cell in our DFT code (4 atoms): 16 s on 8 vCPUs (Intel Xeon).", "DD-RSH-CAM band edges of the host in our DFT code (4 atoms): 14 s on 8 vCPUs (Intel Xeon).", "HSE06 single point of a reference in our DFT code, 2 runs (2 to 3 atoms): 16 to 17 s each on 8 vCPUs (AMD EPYC).", "r²SCAN+rVV10 single point, with a search for lower states, in our DFT code, 5 runs (48 atoms): 40 to 130 s each on 8 vCPUs (AMD EPYC, Intel Xeon).", "r²SCAN+rVV10 single point of a reference in our DFT code, 2 runs (2 to 3 atoms): 3 to 14 s each on 8 vCPUs (AMD EPYC, Intel Xeon).", "G₀W₀ of the host in our DFT code (4 atoms): 22 s on 16 vCPUs (Intel Xeon).", "G₀W₀ of a doped supercell in our DFT code (48 atoms): 137 s on 16 vCPUs (AMD EPYC)."]}